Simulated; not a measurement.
{"material": "FeAl on In₂AsP(001)", "family": "semiconductors under one contact", "design": {"semiconductor": "In2AsP", "face": "(001)", "contact": "FeAl"}, "method": "Our DFT code. The contact is strained by up to 7% to fit the semiconductor's face, in up to eight orientations. For each, the learned potential PET-MAD searches where the two crystals end and how their outer atoms lie. Cells are ranked by its interface energy plus its energy for straining 1 nm of the contact. The lowest four, of those within 0.4 J/m² of the lowest, are relaxed in r²SCAN with PAW at 480 eV. Each alternates semiconductor and contact, with no vacuum and two interfaces, which are searched separately. Unless the face is polar, its barrier is the mean of the two. The electrostatic potential in the semiconductor's middle places the bulk's HSE06 band edges against r²SCAN's Fermi level, and the result is the mean over the cells. A cell's k-mesh is shifted to leave out the zone's centre and its other high-symmetry points, so that r²SCAN's narrow gap holds the Fermi level back less. VASP supplied the edges' small steps from the k-mesh to the true extrema, and the valence edge's rise by spin–orbit coupling.", "check_against_measurements": {"summary": "The calculated electron barriers were compared with 84 published values, for cleanly laid metals and a few silicides on 16 semiconductors, and their difference between two semiconductors under one contact was 0.42 eV off (root mean square), or 0.38 eV without two partly finished cases. Diamond, SiC, GaN and ZnO were then set aside, as their barriers had been 0.6 to 1.2 eV off in separate checks of changing the contact, and on the other eleven it was 0.30 eV off, against 0.58 eV for predicting none, with barriers that were 0.16 eV too low on average, and nearly 0.4 eV on ZnS, ZnTe and CdTe. The difference between two contacts on one III–V crystal was worse than predicting none, and so was that between two nitrides or other such compounds on Si or Ge. On Ge, counting a later comparison, six of the seven contacts that were calculated under 0.35 eV measure 0.49 to 0.60. The ordered alloys, InAs, GaSb, AlSb, AlP, BP, BAs, BeTe, CdSe, the polar faces of CdS, compound contacts on any of these but Si and Ge, hole barriers, interface energies and the effect of changing the face are unchecked.", "properties": {"electron barrier": {"bar": "missed, with an error in a change of 0.42 eV, against a bar of 0.40 and 1.50 for predicting no change, once two partly finished cases are counted", "least_change_taken_as_resolved": "0.45 eV"}}, "failed": {"a barrier's change between two contacts on one III–V crystal": "an error in a change of 0.22 eV, against a bar of 0.40 and 0.17 for predicting no change", "a barrier's change between two nitrides or other such compounds on Si or Ge": "an error in a change of 0.36 eV, against a bar of 0.40 and 0.26 for predicting no change"}}, "no_result": "3 of its 4 cells gave no result, as their electrons didn't reach self-consistency, their distances or energies were impossible, or their runs were lost.", "run_times": ["structure search with the learned potential PET-MAD, 5 runs (78 to 188 atoms): 403 to 1,221 s each on 16 vCPUs (AMD EPYC, Intel Xeon).", "r²SCAN relaxation in our DFT code, with no result, 3 runs: 3,924 to 15,338 s each on 16 vCPUs (AMD EPYC).", "r²SCAN relaxation in our DFT code (78 atoms): 1,639 s on 16 vCPUs (AMD EPYC).", "r²SCAN single point in our DFT code (78 atoms): 243 s on 16 vCPUs (AMD EPYC)."]}